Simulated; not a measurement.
{"formula": "GdFe3(BO3)4", "space_group": "R32", "property": "a calculation that gave no result", "of": {"calculation": "magnetocrystalline anisotropy", "settings": {"functional": "r2SCAN", "self-consistent": true}}, "method": {"name": "magnetocrystalline anisotropy, for the crystal as relaxed in r²SCAN+U (U = 2.5 eV on Fe)", "program": "dft"}, "notes": ["The remaining notes are on the crystal's structure and ground state.", "In our tests on oxides, the gap in r²SCAN with a U missed measured ones by 0.5 eV on average, and was about as often too wide as too narrow.", "r²SCAN+U can choose the wrong magnetic order, or give one to a crystal that really has none."], "structure": {"cell": {"a": 9.578, "c": 7.6}, "sites": [["Gd", "3a", 0, 0, 0], ["Fe", "9d", 0.5488, 0, 0], ["B", "3b", 0, 0, 0.5], ["B", "9e", 0.4489, 0, 0.5], ["O", "9e", 0.5923, 0, 0.5], ["O", "9e", 0.8562, 0, 0.5], ["O", "18f", 0.0237, 0.2112, 0.1826]], "relaxed_in": "r²SCAN+U (U = 2.5 eV on Fe)", "starting_structure": "a measured one from the Crystallography Open Database"}, "ground_state": {"method": "r²SCAN+U", "program": "dft", "energy_above_hull_meV_per_atom": 10, "magnetic_order": "antiferromagnetic"}, "notes_on_the_results": {"notes": ["The anisotropy is not settled, since with spin–orbit coupling the moments end in another state. Second variation gives K = −0.0315 MJ/m³, which isn't given as a value. Spin–orbit coupling is added to the collinear state by second variation. In r²SCAN the spin moments within atomic spheres are Gd ±6.90, Fe ±3.95, O3 ±0.07 μB. This calculation leaves out the U, so its moments and gap differ from the ground state's. The magnetic atoms are taken to be those of Gd and Fe. Without spin–orbit coupling, and on a rough k-mesh, the gap is about 1.9 eV. The finest k-mesh has 400 points, with 217 empty bands and a smearing of 0.05 eV."]}, "run_times": {"this_calculation": ["r²SCAN single point with force-theorem magnetic anisotropy, 4 runs (40 atoms, spin-polarised): from 89 s (3×3×3 k-mesh) to 4.5 min (50 k-points, 400-point k-mesh for the non-self-consistent bands) on 16 vCPUs (AMD EPYC), summing to 12 min.", "pymatgen, Ewald sums of magnetic dipoles: 2 s on 4 vCPUs (AMD EPYC).", "r²SCAN+SOC single point (40 atoms, 50 k-points): 12 min on 16 vCPUs (AMD EPYC).", "Together these used 6.5 vCPU-hours."]}}